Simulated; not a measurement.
{"step": "cyclo[C(CH3)N(CH3)SiHN(CH3)]* → SiHN(C(CH3)(NCH3))(CH3)*", "face": "NiSi(010)", "about": "Part of a network of reactions for the thermal atomic layer deposition of NiSi on itself. The slab was cut from the crystal at rev-vdW-DF2's lattice (a = 5.156, b = 3.364, c = 5.600 Å), and is 6.7 Å thick, with its lowest 40% of atoms held and Ni and Si outermost. In rev-vdW-DF2 its surface energy is 16% above that of the lowest face that was tried, (111), at chemical potentials midway between those of the film's equilibria with its two neighbouring solids. In rev-vdW-DF2's tests of this slab with Cl, CO and an adatom, a finer k-mesh than the energies' moved an energy of adsorption by up to 0.01 eV (0.9%), a wider cell (where the site was the same) by 0.05 eV (3.9%), and more held layers by 0.03 eV (2.3%), where the percentages are of those energies' mean size. Large adsorbates in the wide cell also shift the top atoms sideways, by up to 0.5 Å, which those tests don't cover. ", "method": "Plane-wave PAW DFT in our DFT code. rev-vdW-DF2 made the structures and vibrations, from starts that learned potentials proposed, and r²SCAN+rVV10, optB88-vdW and RPBE are single points on those structures. optB88-vdW is close kin to rev-vdW-DF2, so their agreement shows little, and RPBE has no dispersion, so it binds large fragments too weakly. A star marks what is adsorbed. Each fragment is alone in its cell on a clean face, where a film that grows is crowded and rough. Energies are electronic, with no zero-point energy unless they say so. The slab is Ni40Si40, with its lowest 32 atoms held, in a cell of 1.16 nm² by 25 Å, with a dipole correction. Its k-mesh is 2×2 shifted for structures and 3×3 shifted for energies, which are extrapolated from a Gaussian smearing of 0.2 eV. Each energy had a search for lower electronic states. rev-vdW-DF2's also tested for a magnet, and the other methods have spin only where it found one. Wavenumbers are with the slab held still, so by the reduced mass the stretch of a bond to one of its atoms is too low, by up to about half where that atom is much the lighter. Reactants and products are each at their lowest found, and apart, from runs that aren't among those timed here. Atoms count as bonded within 1.22 times the sum of their covalent radii plus 0.1 Å, and hollows of different stacking aren't told apart.", "search": "The learned potential PET-MAD began 18 scans and 40 guesses with the bonds half made, and refined the lowest, which it also tried at 24 other places. Another learned potential climbed from 32 copies of the lowest tops. DFT tried 2 of the lowest paths, and a lower one may exist. Moves between sites and conformers are taken to be faster than the step. One calculator jumped between all these structures, which is the likely cause of any warning on its trajectory's energy.", "known_errors": ["Against 15 barriers of small molecules on Ru, Rh, Ir and NiAl, derived from measurements (three are those of functionals that match molecular beams, one of them RPBE), the mean absolute error was 0.41 eV (46% of the mean size) in rev-vdW-DF2, 0.50 (55%) in r²SCAN+rVV10, 0.35 (39%) in optB88-vdW and 0.16 (18%) in RPBE. On average rev-vdW-DF2 put the 7 from the gas 0.56 eV (77%) too low, the 5 splittings on the surface 0.29 eV (31%) too low and the 3 recombinations 0.28 eV (22%) too high. In rev-vdW-DF2, 29 differences between them of over 0.2 eV (0.87 on average) were 58% off, and 86% had the right sign. So rev-vdW-DF2 missed our pass mark (0.2 eV and 25%, with differences under 50% off and 85% right in sign). RPBE met it. Trends between faces are barely tested. No measured case had a halogen, a precursor or a large ligand, or was on Mo or a silicide.", "A random 162 steps were searched again on PET-MAD alone, about three times as hard and from another seed. In rev-vdW-DF2 its top was over 0.1 eV lower (about 14% of a typical barrier) in 24, and that much higher in 11. Only 10 of the lower ones were converged saddles that lead to the products, and those were at most 0.5 eV lower.", "As a test of the program alone, VASP made r²SCAN+rVV10 single points on the same structures for 1099 steps of smaller fragments without spin. Its barriers differed from our DFT code's by a mean 0.004 eV (0.6% of their mean size), and by at most 0.03."], "outcome": "The top is a saddle that was converged on DFT's forces, with a negative curvature along its mode. DFT relaxations from its two sides gave the structures before and after it. Those could stop at 0.05 eV/Å, so either may be a shelf and no true minimum.", "top_above_the_reactants_eV": {"rev-vdW-DF2": 0.11, "r²SCAN+rVV10": 0.08, "optB88-vdW": 0.1, "RPBE": -0.02, "range": "0.13 eV, of values near zero (0.03 eV without RPBE)"}, "reaction_energy_eV": {"rev-vdW-DF2": -0.07, "r²SCAN+rVV10": -0.16, "optB88-vdW": -0.12, "RPBE": -0.14, "range": "0.09 eV, 73% of their mean size (0.09 eV without RPBE)", "signs": "agree"}, "rates": {"about": "By transition-state theory, at kT/h over the highest in free energy of the top and the two sides, with no tunnelling, diffusion or count of equivalent paths. Where two fragments meet, a constant is per site, and is to be multiplied by both coverages. The adsorbate's atoms vibrate harmonically on a rigid slab, with imaginary modes and those under 50 cm⁻¹ raised to that, which understates the entropy of what is loosely bound.", "°C": [200, 300, 400], "forward": {"rev-vdW-DF2_zero_point_change_to_the_top_eV": -0.03, "rev-vdW-DF2_prefactor_over_the_top_at_300_°C_per_s": "1.0e+13", "log10_rate_constant_per_s": {"rev-vdW-DF2": [12.0, 12.2, 12.4], "r²SCAN+rVV10": [12.4, 12.5, 12.6], "optB88-vdW": [12.2, 12.4, 12.5], "RPBE": [13.0, 13.1, 13.1], "range": [1.0, 0.9, 0.7], "range_without_RPBE": [0.4, 0.3, 0.2]}}, "backward": {"rev-vdW-DF2_zero_point_change_to_the_top_eV": -0.02, "rev-vdW-DF2_prefactor_over_the_top_at_300_°C_per_s": "7.0e+12", "log10_rate_constant_per_s": {"rev-vdW-DF2": [11.2, 11.5, 11.7], "r²SCAN+rVV10": [10.5, 10.9, 11.2], "optB88-vdW": [10.8, 11.2, 11.5], "RPBE": [11.4, 11.7, 11.9], "range": [0.9, 0.8, 0.7], "range_without_RPBE": [0.7, 0.6, 0.5]}}}, "in_rev-vdW-DF2": {"apart": {"cyclo[C(CH3)N(CH3)SiHN(CH3)]*": "C to 1 Ni and 1 Si; N to 1 Si (×2); Si to 2 Ni and 1 Si", "SiHN(C(CH3)(NCH3))(CH3)*": "N to 1 Si; C to 1 Si; N to 1 Ni; Si to 2 Ni and 1 Si"}, "along_the_path": {"before": {"eV_against_the_top_on_the_structures_mesh": -0.11, "parting_Si11–N13_Å": 1.98, "bonded": "C to 1 Si; N to 1 Ni; Si to 2 Ni and 1 Si; N to 1 Si"}, "top": {"eV_against_the_top_on_the_structures_mesh": 0.0, "parting_Si11–N13_Å": 2.41, "bonded": "C to 1 Si; N to 1 Ni; Si to 2 Ni and 1 Si; N to 1 Si"}, "after": {"eV_against_the_top_on_the_structures_mesh": -0.08, "parting_Si11–N13_Å": 2.96, "bonded": "C to 1 Si; N to 1 Ni; Si to 2 Ni and 1 Si; N to 1 Si"}}, "at_the_top": {"bonds_to_the_slab_Å": {"C5–Si(s)": [1.99], "N6–Ni(s)": [2.07], "Si11–Si(s)": [2.37], "Si11–Ni(s)": [2.4, 2.46], "N13–Si(s)": [1.8]}, "own_bonds_Å": {"C1–C5": 1.52, "C5–N6": 1.5, "N6–C7": 1.47, "N6–Si11": 1.83, "Si11–H12": 1.51, "C5–N13": 1.48, "N13–C14": 1.48}, "bader_charge_e": -1.01, "bader_charges_e": {"C1": 0.02, "C5": 0.03, "N6": -1.32, "C7": 0.32, "Si11": 1.54, "N13": -1.39, "C14": 0.3}, "work_function_eV": {"clean": 5.01, "with_it": 4.06}, "d_band_centre_of_the_bonded_atoms_when_clean_eV": -1.77, "largest_move_of_a_slab_atom_Å": 0.31, "wavenumbers_cm-1": "148i 105 124 142 165 218 221 231 244 261 283 305 324 345 351 410 463 481 603 688 748 813 851 1005 1034 1075 1079 1093 1108 1113 1159 1194 1352 1389 1394 1417 1422 1431 1435 1445 1449 2041 2904 2907 2932 2964 2974 2983 2998 3012 3014", "structure_Å": "C1 0.00 0.00 2.89; H2 -1.00 -0.39 2.64; H3 -0.04 0.49 3.88; H4 0.67 -0.87 2.96; C5 0.45 0.93 1.78; N6 1.79 1.59 1.99; C7 2.73 1.03 2.96; H8 2.31 1.03 3.98; H9 3.02 0.00 2.68; H10 3.65 1.64 2.95; Si11 1.64 3.37 1.61; H12 2.20 3.97 2.88; N13 -0.42 2.11 1.57; C14 -1.18 2.59 2.74; H15 -0.53 2.70 3.62; H16 -1.59 3.59 2.49; H17 -2.03 1.93 2.98; Si(s) 0.90 0.07 0.04; Ni(s) 2.59 1.70 0.09; Si(s) 0.87 5.03 0.11; Ni(s) 3.13 4.15 -0.11; Si(s) -1.20 2.45 -0.02"}}, "run_times": ["a search for a fragment's poses with the learned potential PET-MAD (97 atoms): 718 s on 16 vCPUs (AMD EPYC).", "a search for a step's saddles with the learned potential PET-MAD (97 atoms): 476 s on 16 vCPUs (AMD EPYC).", "rev-vdW-DF2 search for a saddle and its ends in our DFT code, with the learned potential PET-MAD choosing the steps (97 atoms): 593 s on 16 vCPUs (AMD EPYC).", "rev-vdW-DF2 relaxation of a slab in our DFT code (80 atoms): 40 s on 16 vCPUs (Intel Xeon).", "rev-vdW-DF2 single point on a slab in our DFT code, with a search for lower electronic states, 3 runs (80 to 97 atoms): 38 to 1,218 s each on 16 vCPUs (Intel Xeon).", "r²SCAN+rVV10 single point on a slab in our DFT code, with a search for lower electronic states, 2 runs (80 to 97 atoms): 143 to 477 s each on 16 vCPUs (AMD EPYC, Intel Xeon).", "optB88-vdW single point on a slab in our DFT code, with a search for lower electronic states, 2 runs (80 to 97 atoms): 35 to 45 s each on 16 vCPUs (AMD EPYC).", "RPBE single point on a slab in our DFT code, with a search for lower electronic states, 2 runs (80 to 97 atoms): 28 to 44 s each on 16 vCPUs (AMD EPYC).", "searches for saddles and their ends with a learned potential, and not DFT (97 atoms): 70 s on one shared H100.", "rev-vdW-DF2 force constants of an adsorbate by finite differences in our DFT code, 3 runs (97 atoms): 459 to 1,706 s each on 16 vCPUs (AMD EPYC, Intel Xeon)."]}